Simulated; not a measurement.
{"formula": "HfAuZn", "space_group": "P6_3/mmc", "property": "plasma frequency and Fermi velocity", "method": {"name": "r²SCAN", "program": "The DFT code and BoltzTraP2 26.3.1", "known_error": "In our tests on 28 metals, its plasma frequencies missed the measured ones by 13% in the median and were mostly too high, most of all in the magnets Fe and FeSn, at 1.7 and 2.6 times the measured."}, "notes": ["BoltzTraP2 interpolated the bands from 317 irreducible k-points. The sums over the Fermi surface are at 300 K, without spin–orbit coupling. The plasma frequency is Drude's, unscreened. All electrons are taken to have one mean free path λ, which isn't calculated. Correlations that make electrons heavier are left out."], "caution": "The crystal's structure or ground state is in some doubt; see the notes after the results.", "values": {"plasma_frequency_eV": 4.83, "rms_fermi_velocity_1e5_m_per_s": 6.27, "resistivity_times_mean_free_path_1e-16_ohm_m2": 13.9, "lowest_plasma_frequency_eV": 4.0, "highest_plasma_frequency_eV": 6.16, "resistivity_times_mean_free_path_along_best_axis_1e-16_ohm_m2": 9.39, "resistivity_times_mean_free_path_along_worst_axis_1e-16_ohm_m2": 18.4}, "structure": {"cell": {"a": 4.682, "c": 5.652}, "sites": [["Hf", "2c", "1/3", "2/3", 0.25], ["Au", "2d", "1/3", "2/3", 0.75], ["Zn", "2a", 0, 0, 0]], "relaxed_in": "r²SCAN", "starting_structure": "a calculated one, made by putting other elements into a structure from the Materials Project or the Crystallography Open Database and relaxing it with the learned potential PET-OMat"}, "ground_state": {"method": "r²SCAN", "program": "dft", "energy_above_hull_meV_per_atom": 57, "magnetic_order": "none"}, "notes_on_the_results": {"notes": ["The plasma frequency is 4.00 eV in the ab plane and 6.16 along c, with a root mean square of 4.83. On their own k-mesh, these sums have 0.41 states per eV and atom at the Fermi level.", "The resistivity times λ is 18.4 × 10⁻¹⁶ Ω m² in the ab plane and 9.39 along c, with a harmonic mean of 13.9.", "The remaining notes are on the crystal's structure and ground state.", "The crystal's relaxation moved far from the starting structure.", "The crystal's relaxation began in space group Cmcm with 6 atoms in the primitive cell, and ended within 0.03 Å of the higher symmetry of space group P6_3/mmc.", "The crystal lies 57 meV per atom above another structure of this formula, one from OQMD in space group P-62m."]}, "run_times": {"this_property": ["r²SCAN single point with band energies (6 atoms, 480 k-points, bands at 124 k-points): 32 s on 4 vCPUs (Intel Xeon).", "r²SCAN single point with band energies, 2 runs (6 atoms, 480 k-points): 13 s (bands at 320 k-points) and 16 s (bands at 317 k-points) on 16 vCPUs (Intel Xeon).", "BoltzTraP2, band interpolation and Boltzmann transport, 2 runs (6 atoms, 4 bands): 7 s (124 irreducible k-points) and 13 s (317 irreducible k-points) on 4 vCPUs (AMD EPYC).", "Together these used 11 vCPU-minutes."]}}